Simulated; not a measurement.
{"material": "amorphous Ti₀.₇Hf₀.₃O₂ on InGaAs₂", "family": "amorphous insulators on silicon, germanium and other cubic channels", "design": {"channel": "InGaAs2", "host": "Ti", "guest": "Hf", "share": 0.3, "nitrogen": 0}, "what": "one cell of amorphous Ti₀.₇Hf₀.₃O₂", "formula": "Hf10Ti24O68", "method": "Quenched from the melt with the learned potential PET-MAD, which also gave the vibrations, and relaxed with its cell in r²SCAN (our DFT code). The gap with vibrations is from one snapshot, so its difference from the gap at rest is noisy. A gap is at Γ. It passes over one filled level for every 20 anions, and up to as many empty ones that are spread over fewer than ten atoms. The number of empty levels that are passed over is 0 in r²SCAN, 1 in HSE06, and in dielectric-dependent PBE0 0 at rest and 0 in the snapshot. So those four gaps may not all end on the same level. With no empty level passed over in each, and the same filled ones, the gaps would be 3.23, 4.42, 5.00 and 5.01 eV. Our DFT code is version 0.2.0, and VASP is version 6.6.1, in our patched build r10. PET-MAD gives forces in two ways, as the gradient of its energy and by a quicker direct prediction, which needn't agree with it. This cell was quenched with the gradient, and the glasses in the method's own check against measurements with the direct forces. The optical permittivity is from r²SCAN in VASP.", "check_against_measurements": {"summary": "This method failed its check, against internal photoemission from one group on 12 channels and photoemission from seven groups on silicon. Between channels, a change in the insulator's conduction edge over the channel's valence edge was 0.68 eV off (root mean square), where 0.5 was allowed and predicting no change gives 0.70. A change of insulator was 0.69 eV off for electrons, against 0.64, and 0.87 for holes, against 0.92. Without silica, both were about twice as far off as predicting no change. Against internal photoemission, the conduction edges of insulators other than silica lay 0.5 eV too low on silicon, on average, and 0.5 eV too high on germanium. Barriers for holes were 0.7 eV too high on average, and Al₂O₃'s and HfO₂'s on silicon 0.9 to 2.3 eV too high. Nine of the alloy channels weren't compared, SiGe among them. The channel's gap, which the barrier for electrons subtracts, is unchecked, as are the density, the permittivity and the bonds.", "properties": {}}, "caveats": ["By our own rule, a cell is partly crystallised if its cations' strongest Bragg peak is over half a perfect crystal's. Glassy ones have 0.15 to 0.4 of it, and some lie between.", "The hybrid's gaps of these glasses can miss those of real films by about 2 eV either way. Silica's is 9.9 eV against a measured 8.9 (Afanas'ev and Stesmans, 2000)."], "quench_ps": 13.8, "partly_crystallised": false, "density_g_cm3": 4.89, "optical_permittivity_zz": 4.34, "gap_ev": {"r2scan": 3.227, "hse06": 4.495, "dielectric_dependent_pbe0": 5.003, "dielectric_dependent_pbe0_with_vibrations": 5.009}, "cations": {"Hf": {"anions_around": 6.5, "median_bond_angstrom": 2.127}, "Ti": {"anions_around": 5.208, "median_bond_angstrom": 1.908}}, "largest_force_left_ev_angstrom": 0.061, "structure_from_learned_potential": {"lattice_angstrom": [[11.153, 0.0, 0.0], [0.0, 11.153, 0.0], [0.0, 0.0, 11.153]], "sites_fractional": [["Hf", 0.7681, 0.5826, 0.886], ["O", 0.0766, 0.774, 0.3606], ["Ti", 0.6431, 0.818, 0.7016], ["O", 0.0706, 0.4257, 0.2951], ["Ti", 0.4418, 0.2369, 0.3522], ["O", 0.8449, 0.8621, 0.2787], ["O", 0.8419, 0.8165, 0.6225], ["Ti", 0.2333, 0.3567, 0.2669], ["O", 0.2352, 0.6156, 0.315], ["O", 0.1951, 0.9635, 0.2859], ["O", 0.2705, 0.2027, 0.3132], ["Ti", 0.3947, 0.4657, 0.697], ["O", 0.1635, 0.723, 0.9276], ["O", 0.877, 0.9698, 0.9863], ["O", 0.4571, 0.6577, 0.3905], ["Ti", 0.4427, 0.8585, 0.0542], ["Ti", 0.4485, 0.2024, 0.8188], ["Ti", 0.839, 0.2821, 0.9549], ["Hf", 0.1746, 0.7939, 0.2206], ["Hf", 0.7554, 0.0801, 0.6676], ["O", 0.3064, 0.5053, 0.9542], ["O", 0.4244, 0.7137, 0.9915], ["O", 0.5716, 0.1353, 0.6822], ["O", 0.3128, 0.2379, 0.9031], ["O", 0.7673, 0.247, 0.6], ["O", 0.46, 0.4904, 0.543], ["O", 0.6867, 0.5429, 0.0383], ["O", 0.8514, 0.568, 0.7034], ["O", 0.4938, 0.8781, 0.6937], ["Hf", 0.0588, 0.3598, 0.4895], ["O", 0.9949, 0.8756, 0.8107], ["Ti", 0.3154, 0.6519, 0.8929], ["Ti", 0.9278, 0.1285, 0.3984], ["Hf", 0.037, 0.471, 0.0995], ["O", 0.6484, 0.725, 0.5467], ["O", 0.8726, 0.3948, 0.0702], ["O", 0.3719, 0.8253, 0.2101], ["Hf", 0.6913, 0.0346, 0.9631], ["Hf", 0.2283, 0.0493, 0.4274], ["O", 0.6546, 0.9648, 0.5608], ["Ti", 0.6862, 0.1701, 0.2126], ["O", 0.0861, 0.6369, 0.1523], ["O", 0.7096, 0.9445, 0.7931], ["Ti", 0.8281, 0.3941, 0.6697], ["O", 0.9053, 0.2963, 0.4126], ["O", 0.8841, 0.5596, 0.2179], ["O", 0.741, 0.4542, 0.5256], ["O", 0.5417, 0.1269, 0.9214], ["Ti", 0.4476, 0.8148, 0.3598], ["Ti", 0.9665, 0.059, 0.8707], ["O", 0.6555, 0.5564, 0.3019], ["O", 0.7491, 0.1398, 0.3705], ["O", 0.6602, 0.6953, 0.8059], ["O", 0.5653, 0.2945, 0.4447], ["O", 0.391, 0.3941, 0.2963], ["Ti", 0.489, 0.023, 0.6059], ["O", 0.5251, 0.1643, 0.234], ["O", 0.9599, 0.0852, 0.2475], ["O", 0.7924, 0.1474, 0.8406], ["Ti", 0.7264, 0.3045, 0.434], ["Ti", 0.2715, 0.9799, 0.824], ["O", 0.4043, 0.6127, 0.7617], ["O", 0.1897, 0.3651, 0.1098], ["O", 0.265, 0.6428, 0.5553], ["O", 0.9418, 0.0636, 0.7016], ["O", 0.4065, 0.1034, 0.47], ["O", 0.1334, 0.9506, 0.5614], ["O", 0.7844, 0.3974, 0.8337], ["Ti", 0.219, 0.3783, 0.9027], ["O", 0.0685, 0.4385, 0.9265], ["Hf", 0.6067, 0.5712, 0.4692], ["Hf", 0.7606, 0.8514, 0.4403], ["O", 0.0145, 0.5391, 0.5036], ["Ti", 0.9219, 0.6594, 0.5874], ["O", 0.9793, 0.1997, 0.9561], ["Ti", 0.8983, 0.9569, 0.1651], ["O", 0.5957, 0.8654, 0.3526], ["O", 0.2471, 0.4091, 0.7386], ["O", 0.3602, 0.077, 0.7214], ["Ti", 0.3186, 0.5494, 0.4319], ["O", 0.1332, 0.0472, 0.8601], ["O", 0.8829, 0.9958, 0.4988], ["Ti", 0.2233, 0.7964, 0.5893], ["O", 0.3404, 0.8781, 0.4787], ["O", 0.3402, 0.9486, 0.9668], ["O", 0.4898, 0.3568, 0.7689], ["O", 0.5905, 0.8962, 0.0221], ["O", 0.9785, 0.3532, 0.6523], ["O", 0.0841, 0.1685, 0.4617], ["O", 0.231, 0.4029, 0.4575], ["Hf", 0.0101, 0.6115, 0.3336], ["O", 0.908, 0.6687, 0.9497], ["O", 0.7357, 0.0234, 0.1523], ["Ti", 0.0195, 0.7864, 0.9511], ["O", 0.0583, 0.7473, 0.6235], ["O", 0.7222, 0.2133, 0.0483], ["O", 0.8581, 0.6863, 0.435], ["Ti", 0.9859, 0.911, 0.6416], ["O", 0.7198, 0.3338, 0.2585], ["O", 0.2628, 0.8336, 0.7408], ["Ti", 0.7427, 0.489, 0.1817], ["O", 0.0427, 0.8656, 0.1041]]}, "structure_after_r2scan": {"lattice_angstrom": [[11.216, 0.274, 0.053], [0.274, 11.125, 0.212], [0.053, 0.212, 10.955]], "sites_fractional": [["Hf", 0.7845, 0.5668, 0.8993], ["O", 0.0872, 0.7615, 0.3657], ["Ti", 0.648, 0.8167, 0.714], ["O", 0.0648, 0.4346, 0.2876], ["Ti", 0.4369, 0.237, 0.3527], ["O", 0.8542, 0.8557, 0.2837], ["O", 0.8437, 0.8133, 0.6304], ["Ti", 0.2318, 0.3704, 0.2559], ["O", 0.258, 0.6105, 0.2874], ["O", 0.2, 0.9572, 0.2879], ["O", 0.2668, 0.2103, 0.3056], ["Ti", 0.3961, 0.4695, 0.6992], ["O", 0.1813, 0.7337, 0.9482], ["O", 0.8724, 0.9644, 0.9928], ["O", 0.4548, 0.6676, 0.3969], ["Ti", 0.451, 0.8464, 0.0473], ["Ti", 0.4411, 0.2021, 0.8244], ["Ti", 0.8333, 0.276, 0.955], ["Hf", 0.1824, 0.7877, 0.2205], ["Hf", 0.7522, 0.0776, 0.6695], ["O", 0.3103, 0.5159, 0.9165], ["O", 0.4418, 0.7064, 0.9758], ["O", 0.5672, 0.1352, 0.6876], ["O", 0.304, 0.2427, 0.9061], ["O", 0.7673, 0.2449, 0.6006], ["O", 0.4606, 0.484, 0.5392], ["O", 0.6742, 0.557, 0.0417], ["O", 0.8594, 0.5598, 0.7089], ["O", 0.4961, 0.8831, 0.7112], ["Hf", 0.0569, 0.3573, 0.4806], ["O", 0.9989, 0.8662, 0.823], ["Ti", 0.3309, 0.6693, 0.8701], ["Ti", 0.9268, 0.1303, 0.4017], ["Hf", 0.0239, 0.4907, 0.083], ["O", 0.6486, 0.7298, 0.559], ["O", 0.8641, 0.4121, 0.0461], ["O", 0.3779, 0.8213, 0.2037], ["Hf", 0.6883, 0.0326, 0.9709], ["Hf", 0.2282, 0.0488, 0.424], ["O", 0.6525, 0.9669, 0.5647], ["Ti", 0.6822, 0.1727, 0.218], ["O", 0.0737, 0.6499, 0.1527], ["O", 0.7101, 0.9446, 0.8011], ["Ti", 0.8271, 0.3894, 0.6676], ["O", 0.9011, 0.2994, 0.4084], ["O", 0.8737, 0.5626, 0.2104], ["O", 0.7333, 0.4543, 0.5299], ["O", 0.5358, 0.1264, 0.9324], ["Ti", 0.4488, 0.8233, 0.358], ["Ti", 0.9661, 0.0521, 0.8763], ["O", 0.6518, 0.5636, 0.3116], ["O", 0.7495, 0.1429, 0.3762], ["O", 0.6798, 0.6932, 0.8194], ["O", 0.562, 0.2873, 0.4449], ["O", 0.3912, 0.3961, 0.2926], ["Ti", 0.4876, 0.0256, 0.6136], ["O", 0.5219, 0.165, 0.234], ["O", 0.9571, 0.0869, 0.249], ["O", 0.7903, 0.1458, 0.844], ["Ti", 0.7192, 0.3084, 0.4353], ["Ti", 0.271, 0.9697, 0.8177], ["O", 0.4217, 0.6241, 0.7376], ["O", 0.1899, 0.394, 0.0975], ["O", 0.2604, 0.6377, 0.5404], ["O", 0.9387, 0.0559, 0.7067], ["O", 0.4018, 0.1019, 0.47], ["O", 0.1306, 0.9447, 0.5613], ["O", 0.7737, 0.3914, 0.8298], ["Ti", 0.2169, 0.3891, 0.889], ["O", 0.0642, 0.4414, 0.9105], ["Hf", 0.6017, 0.5823, 0.4806], ["Hf", 0.7584, 0.8546, 0.4451], ["O", 0.0116, 0.5374, 0.5006], ["Ti", 0.9276, 0.6551, 0.5954], ["O", 0.9738, 0.1893, 0.9656], ["Ti", 0.901, 0.9588, 0.1697], ["O", 0.5979, 0.8666, 0.3533], ["O", 0.248, 0.4114, 0.7196], ["O", 0.354, 0.0806, 0.7238], ["Ti", 0.324, 0.5416, 0.4192], ["O", 0.1327, 0.0402, 0.8555], ["O", 0.8805, 0.9948, 0.5045], ["Ti", 0.2228, 0.7886, 0.584], ["O", 0.3409, 0.8782, 0.4829], ["O", 0.3463, 0.9441, 0.96], ["O", 0.4893, 0.3536, 0.7746], ["O", 0.5969, 0.8904, 0.0313], ["O", 0.9773, 0.3426, 0.6472], ["O", 0.0825, 0.1666, 0.4603], ["O", 0.2267, 0.4058, 0.4476], ["Hf", 0.992, 0.6197, 0.3292], ["O", 0.9297, 0.6441, 0.9628], ["O", 0.7341, 0.0241, 0.1626], ["Ti", 0.0299, 0.776, 0.9684], ["O", 0.061, 0.7405, 0.6314], ["O", 0.7175, 0.2167, 0.0515], ["O", 0.8523, 0.6868, 0.4423], ["Ti", 0.9852, 0.9036, 0.6472], ["O", 0.7144, 0.3379, 0.2553], ["O", 0.2671, 0.8163, 0.7418], ["Ti", 0.7315, 0.497, 0.1847], ["O", 0.0482, 0.8742, 0.1078]]}, "run_times": ["r²SCAN and HSE06 on the channel's crystal in our DFT code (8 atoms): 279 s on 16 vCPUs (AMD EPYC).", "melt and quench of the insulator on the channel with PET-MAD, 10 runs (241 atoms): 1,043 to 1,632 s each on 16 vCPUs (AMD EPYC).", "r²SCAN relaxation of the stack in our DFT code, 10 runs (241 atoms): 284 to 987 s each on 16 vCPUs (AMD EPYC, Intel Xeon).", "melt, quench and vibrations of the glass with PET-MAD, on its energy's gradient, 6 runs (102 atoms): 4,078 to 4,319 s each on 4 vCPUs (AMD EPYC).", "r²SCAN relaxation of the glass in our DFT code, 6 runs (102 atoms): 180 to 432 s each on 16 vCPUs (AMD EPYC).", "levels of the glass in our DFT code, once with HSE06 and twice with dielectric-dependent PBE0, 6 runs (102 atoms): 377 to 1,117 s each on 16 vCPUs (AMD EPYC, Intel Xeon)."]}